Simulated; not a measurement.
{"formula": "PbBi2Te4", "space_group": "R-3m", "property": "electronic permittivity and Born charges", "method": {"name": "HSE06 perturbation theory, with the ions held, on the structure from r²SCAN+rVV10", "program": "dft", "known_error": "In our tests of HSE06 on 19 crystals without moments, the electronic permittivity was typically 2% from the measured one, and at worst 35% too low."}, "notes": ["Those differ slightly, which adds to the error of any difference between the runs, and can by itself fail a check.", "The structure's stability wasn't tested in HSE06.", "The remaining notes are on the crystal's structure and ground state.", "The ground state's two gaps alone don't show whether spin–orbit coupling has inverted the bands.", "Without spin–orbit coupling, the gap in r²SCAN+rVV10 of a compound of Pb, Bi or Po can be far wider than the real one, as it is in PbTe and Bi₂Te₃.", "With spin–orbit coupling a gap in r²SCAN+rVV10 is usually too narrow, unless the bands are inverted, so it needn't be nearer the real one than the gap without."], "caution": "Some of these results are doubtful; see the notes after them.", "structure": {"cell": {"a": 4.445, "c": 42.489}, "sites": [["Pb", "3a", 0, 0, 0], ["Bi", "6c", 0, 0, 0.4267], ["Te", "6c", 0, 0, 0.1329], ["Te", "6c", 0, 0, 0.2876]], "relaxed_in": "r²SCAN+rVV10", "starting_structure": "a calculated one from the Materials Project"}, "values": {"electronic_permittivity": null, "refractive_index": null, "principal_refractive_indices": null, "birefringence": null, "reflectance_below_the_gap": null, "electronic_polarisability_Å3_per_formula_unit": null, "electronic_permittivity_tensor": null, "born_charges_e": null}, "ground_state": {"method": "r²SCAN+rVV10", "program": "dft", "energy_above_hull_meV_per_atom": 0, "magnetic_order": "none"}, "notes_on_the_results": {"notes": ["The field's first k-mesh was too coarse, so HSE06's response is from a finer one.", "The numbers that follow are only as calculated, and are too unsure to count as results. The response to a field didn't converge with the k-points of our usual mesh, nor with those of a finer one.", "Electronic permittivity ε∞, with the ions held: 22.88 in the plane of a and b and 17.28 along c, with a mean of 21.02. Well below the gap and above the vibrations, the mean gives a refractive index of 4.584, and the birefringence is 0.627, with the lower index for a field along c.", "Born charges in e, as means over directions: Pb +5.44, Bi +6.36 (principal values +3.55, +7.77 and +7.77), Te1 −3.42 (principal values −4.53, −4.53 and −1.20), Te2 −5.66 (principal values −6.05, −6.05 and −4.88).", "Where the gap without exact exchange is narrow or closed, as it is here, HSE06's electronic permittivity can be far off.", "Spin–orbit coupling more than halves the gap in r²SCAN+rVV10, so these values, which leave it out, may be far off.", "The remaining notes are on the crystal's structure and ground state.", "Learned potentials relaxed some other structures of this formula and put them higher, and DFT didn't calculate them, so one may still be lower."]}, "run_times": {"this_property": ["HSE06 single point (7 atoms, 49 k-points): 8 s on 16 vCPUs (AMD EPYC).", "HSE06 DFPT permittivity and Born charges with their ground state, 2 runs (7 atoms): 13 min (49 k-points) and 30 min (128 k-points) on 32 vCPUs (Intel Xeon).", "r²SCAN DFPT permittivity and Born charges with their ground state (7 atoms, 49 k-points): 3.0 min on 4 vCPUs (AMD EPYC).", "r²SCAN DFPT permittivity and Born charges with their ground state (7 atoms, 128 k-points): 98 s on 16 vCPUs (AMD EPYC).", "r²SCAN DFPT permittivity and Born charges with their ground state (7 atoms, 169 k-points, 289-point k-mesh for the density and further k-points of its own for the field's response): 3.6 min on 4 vCPUs (Intel Xeon 6975P-C).", "Together these used 24 vCPU-hours."]}}